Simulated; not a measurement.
{"formula": "LiTlUTe3", "space_group": "Cmcm", "property": "altermagnetism and spin splitting", "method": {"name": "r²SCAN+rVV10", "program": "dft", "known_error": "Its classing of a given order agreed with a second analysis for all 137 antiferromagnets in our tests, so it is as sure as the calculated order and structure."}, "notes": ["In the calculated order, spins are opposed in all of the U–U pairs at 4.50 Å and in none at 5.82 Å. The real crystal's pattern can be another.", "The values leave out spin–orbit coupling.", "The remaining notes are on the crystal's structure and ground state.", "A partly filled 5f shell has several states in r²SCAN, and a calculation can end in one that is up to 0.1 eV per atom above the lowest, with another gap and another ranking of the magnetic orders.", "The moments on uranium are the spins alone, without the orbital moment, which opposes the spin and is usually as large or larger. The real moments on uranium, and their order, may be quite different, or they may vanish.", "With moments on an open 5f shell, the gap in r²SCAN+rVV10 was typically one to two thirds of HSE06's in our tests, both without spin–orbit coupling, which may narrow them.", "With spin–orbit coupling a gap in r²SCAN+rVV10 is usually too narrow, so it needn't be nearer the real one than the gap without.", "r²SCAN+rVV10 can choose the wrong magnetic order, or give one to a crystal that really has none."], "caution": "The crystal's structure or ground state is in some doubt; see the notes after the results.", "structure": {"cell": {"a": 4.503, "b": 14.655, "c": 11.644}, "sites": [["Li", "4c", 0, 0.4631, 0.25], ["Tl", "4c", 0, 0.7462, 0.25], ["U", "4a", 0, 0, 0], ["Te", "4c", 0, 0.0698, 0.25], ["Te", "8f", 0, 0.3637, 0.0516]], "relaxed_in": "r²SCAN+rVV10", "starting_structure": "a calculated one from the Open Quantum Materials Database"}, "values": {"is_altermagnet": false, "largest_spin_moment_within_a_sphere_μB": 2.18, "best_other_order_less_best_altermagnet_meV_per_magnetic_atom": -18}, "ground_state": {"method": "r²SCAN+rVV10", "program": "dft", "energy_above_hull_meV_per_atom": 32, "magnetic_order": "antiferromagnetic"}, "notes_on_the_results": {"notes": ["It isn't an altermagnet, since a translation takes one spin's atoms to the other's, which makes the two spins' bands the same at every k-point. Of the orders that were searched, the best altermagnet lies 18 meV per U higher. That compares the best order of each sort on the structure and k-points of the search's rougher runs, and so leaves out what each gains by relaxing.", "The remaining notes are on the crystal's structure and ground state.", "In its magnetic order, a distortion shifts atoms by up to 0.01 Å, which is averaged out in the structure that is given.", "The ground state's band edges weren't searched for again with spin–orbit coupling, so its gap with that may be too wide."]}}